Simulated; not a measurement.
{"title": "Diffusion of Ga through Ni₂Si, by Ni vacancies", "series": ["Ga in silicides, on a metal's site", "Guests in Ni₂Si, on the Ni site"], "method": "Plane-wave PAW DFT in our DFT code, in a neutral periodic cell of the ideal crystal, of fixed size, at 0 K, with no zero-point energy or spin–orbit coupling. The learned potential PET-OMat-S 1.0 proposed starting structures, and gives none of the values. r²SCAN relaxed them with quicker settings: a 2×2×2 k-mesh, a smearing of 0.2 eV, coarser grids, larger cores for a host's late metals, and plane waves that fade out around 390 eV. r²SCAN's energies are single points at those structures, on a 7×7×6 mesh (interpolated from a coarser one) with that cutoff at 510 eV and a search for lower electronic and magnetic states, and are extrapolated from a smearing of 0.1 eV to none. PBEsol, RPBE and optB86b-vdW gave single points on the coarse mesh, with spin only where r²SCAN has moments and with those structures stretched to each one's own lattice, and take r²SCAN's correction for the mesh.", "search": "The potential found 49 forms and tried 115 paths between them. r²SCAN then made 32 relaxations, screened the saddles that could matter by single points, and made 15 climbing-image elastic bands, from bent starts. No saddle's vibrations were calculated. The search allows one vacancy, within 4.6 Å of the guest, and at most one host atom on a wrong site, so it leaves out clusters of vacancies. This is diffusion through the perfect lattice, while in a real film grain boundaries are often much faster.", "definitions": "The migration barrier is the highest saddle of the lowest path found on which the guest can travel without end, over the defect's lowest form. The pair has to travel as a whole, so the vacancy must also get round the guest, or leave it and come back. A binding energy is positive where the two attract. The activation energies are the highest saddle over the lone guest on its site, with and without the cost of making the vacancy, and hold at low temperature while few guests are paired. But where a vacancy costs less than the binding energy, most guests on these sites are paired in equilibrium, so the one with equilibrium vacancies counts from the pair, and equals the migration barrier. Clusters aren't allowed for. A guest that prefers another sort of site has to pay that difference too. A removed host atom goes to a reservoir at either of two limits. Each is where the host meets that pure element (face-centred cubic Ni; diamond-cubic Si) or, if that comes first, where the other element's vacancies cost nothing. Each method has its own limits, which are named as in r²SCAN. These are outer bounds, which ignore antisites, the host's other compounds and any that the guest would form. A relaxation volume is by how much the defect would swell the crystal at a fixed shape (which the bulk modulus also assumes), and directions are on the conventional cell's three axes.", "known_errors": "Against measurements, the main method's activation energies with equilibrium vacancies, taken at a pure element's chemical potential or midway between the two and not at these records' narrower limits, were 51% off on average (2.25 eV, and at worst 101% too high, for Mo in MoSi₂) for 10 cases in TiC, ZrC, NbC, NiAl, MoSi₂, TiSi₂, CoSi₂ and TiN, and 9 were too high. That misses our mark for the values. The other functionals erred alike. The cell's size and the search's limits explain a part. The rest, which wasn't tested, is probably that real samples are off stoichiometry, and diffuse by clusters of defects or along boundaries. So diffusion in a real film may be many decades faster. The barrier wasn't checked apart from the other terms. In tests, a final mesh 1.6 times as dense moved 9 barriers by 0.01 eV on average (0.4% of their size, and 0.03 eV at most), and 21 vacancies' formation energies by 0.03 eV on average (1.4% of their size, and 0.13 eV at most). Cells of twice the size moved 14 barriers by 0.09 eV on average (3.0% of their size, and 0.39 eV at most), and 12 vacancies' formation energies by 0.07 eV on average (2.3% of their size, and 0.29 eV at most). VASP in our DFT code's place moved 7 barriers by 0.01 eV on average (0.3% of their size, and 0.02 eV at most), and 4 vacancies' formation energies by 0.01 eV on average (0.3% of their size, and 0.02 eV at most). The search can miss a lower path or form. Of 53 routes that a test searched again, twice as hard and with other potentials, 4 ended with a saddle or a resting form over 0.1 eV lower, and 2 with one that much higher, by up to 23% of the barrier. Binding energies are less sure in proportion. The denser mesh moved 7 of them by 0.03 eV on average (9% of their size, and 0.06 eV at most), and the larger cells moved 10 by 0.04 eV (10%, and 0.14 eV at most).", "host": {"name": "Ni₂Si", "structure": "Co₂Si type", "space_group": "Pnma (62)", "r²SCAN lattice constants, Å": [4.93, 3.698, 7.01], "r²SCAN bulk modulus, GPa": 219, "supercell": "96 sites, at least 10.19 Å from their images", "formation energy, eV per atom": {"r²SCAN": -0.53, "PBEsol": -0.62, "RPBE": -0.51, "optB86b-vdW": -0.54}, "r²SCAN mean Bader charges, e": {"Ni": -0.28, "Si": 0.56}, "r²SCAN chemical potentials, in eV from the pure elements'": {"Ni-rich": {"Ni": 0.0, "Si": -1.58}, "Si-rich": {"Ni": -0.79, "Si": 0.0}}}, "values": {"migration barrier, eV": {"r²SCAN": 1.23, "PBEsol": 1.33, "RPBE": 1.02, "optB86b-vdW": 1.16}, "vacancy's formation energy, eV": {"against pure Ni": {"r²SCAN": 1.15, "PBEsol": 1.26, "RPBE": 1.13, "optB86b-vdW": 1.16}, "Ni-rich": {"r²SCAN": 1.15, "PBEsol": 1.26, "RPBE": 1.13, "optB86b-vdW": 1.16}, "Si-rich": {"r²SCAN": 0.36, "PBEsol": 0.32, "RPBE": 0.36, "optB86b-vdW": 0.36}}, "activation energy with equilibrium vacancies, eV": {"Ni-rich": {"r²SCAN": 2.16, "PBEsol": 2.34, "RPBE": 1.93, "optB86b-vdW": 2.09}, "Si-rich": {"r²SCAN": 1.37, "PBEsol": 1.4, "RPBE": 1.16, "optB86b-vdW": 1.28}}, "binding energy of the lowest pair, eV": {"r²SCAN": 0.23, "PBEsol": 0.24, "RPBE": 0.22, "optB86b-vdW": 0.24}, "activation energy at a fixed concentration of vacancies, eV": {"r²SCAN": 1.0, "PBEsol": 1.08, "RPBE": 0.8, "optB86b-vdW": 0.92}, "the path's highest hop that moves the guest": {"in which": "the guest moves 2.49 Å", "its top over the lowest pair, eV": {"r²SCAN": 1.15, "PBEsol": 1.2, "RPBE": 0.96, "optB86b-vdW": 1.06}}, "directions": "That barrier is for travel along [0 1 0] or any equivalent. A vacancy that goes further than 4.6 Å from the guest wasn't tried, and might open more directions at that barrier.", "migration barrier in all three dimensions (an upper bound), eV": {"r²SCAN": 1.4, "PBEsol": 1.5, "RPBE": 1.25, "optB86b-vdW": 1.34}, "agreement": "r²SCAN, PBEsol, RPBE and optB86b-vdW put the migration barrier from 1.02 to 1.33 eV, a spread of 25% of r²SCAN's value."}, "rates": {"about": "Each is log₁₀ of a rate in s⁻¹, as ν exp(−E/kT) with that functional's energy. ν is 3.4 THz, the frequency in a sine-shaped well of the limiting hop's r²SCAN height, length and mass. That leaves out the entropy and the number of equivalent hops, which can add two or more decades, and an error of 0.1 eV is 0.75 decades at 400 °C.", "one pair's passages over the highest saddle": {"100 °C": {"r²SCAN": -4.1, "PBEsol": -5.4, "RPBE": -1.2, "optB86b-vdW": -3.2}, "400 °C": {"r²SCAN": 3.3, "PBEsol": 2.6, "RPBE": 4.9, "optB86b-vdW": 3.8}, "800 °C": {"r²SCAN": 6.8, "PBEsol": 6.3, "RPBE": 7.8, "optB86b-vdW": 7.1}}}, "the lowest form, in r²SCAN": {"form": "The guest is on a site of Ni, 0.16 Å from its centre. Empty site: Ni (4.7 Å from the guest).", "guest's nearest atoms' distances, Å": {"Ni": [2.44, 2.45, 2.47, 2.47, 2.49, 2.57, 2.57, 2.68], "Si": [2.5, 2.5, 2.63, 2.63, 2.88, 3.15]}, "guest's Bader charge, e": 0.45, "guest's Bader volume, Å³": 10.8, "guest's moment, μB": 0.0, "relaxation volume, Å³": -0.1, "atoms around the guest (x y z from it, Å)": "Ni 0.68 0.00 2.35; Ni 2.41 0.00 0.45; Ni 1.28 1.76 -1.18; Ni 1.28 -1.76 -1.18; Ni -2.45 0.00 0.43; Si -1.31 -1.95 -0.87; Si -1.31 1.95 -0.87; Ni -1.02 1.86 1.45; Ni -1.02 -1.86 1.45; Si 1.32 1.94 1.19; Si 1.32 -1.94 1.19; Ni -1.76 0.00 -2.02; Si 0.85 0.00 -2.75; Si -1.63 0.00 2.70"}, "the highest saddle, in r²SCAN": {"on a hop in which": "an atom of Ni moves 2.44 Å", "that atom's nearest atoms' distances, Å": {"Si": [2.2, 2.22, 2.25], "Ni": [2.53, 2.64, 2.64], "Ga": [2.69]}, "guest's nearest atoms' distances, Å": {"Si": [2.43, 2.48, 2.49, 2.51, 2.98], "Ni": [2.48, 2.51, 2.52, 2.55, 2.56, 2.57, 2.69, 2.71]}, "guest's Bader charge, e": 0.36, "guest's Bader volume, Å³": 11.3, "guest's moment, μB": 0.0, "relaxation volume, Å³": 4.2, "atoms around the guest (x y z from it, Å)": "Si 0.55 -0.07 2.37; Ni -1.50 1.79 -0.83; Si 0.80 1.93 -1.34; Si -2.48 -0.08 0.26; Si 0.80 -1.94 -1.36; Ni -0.46 -0.02 -2.47; Ni 1.53 1.76 0.95; Ni -1.51 -1.86 -0.88; Ni 1.57 -1.80 0.91; Ni -0.91 -1.76 1.62; Ni -1.49 0.77 2.10; Ni 1.99 -0.02 -1.85; Si 2.96 -0.01 0.34"}, "path": {"about": "Energies here are r²SCAN's with the quicker settings, over form A, which is the lowest with the final ones. These hops can be repeated without end, and each round advances the guest by 3.7 Å along [0 1 0] on average.", "forms": {"A": {"energy, eV": 0.0, "form": "The guest is on a site of Ni, 0.16 Å from its centre. Empty site: Ni (4.7 Å from the guest)."}, "B": {"energy, eV": 0.07, "form": "The guest is on a site of Ni, 0.26 Å from its centre. Empty site: Ni (2.3 Å from the guest)."}, "C": {"energy, eV": 0.17, "form": "The guest is on a site of Ni, 0.25 Å from its centre. Empty site: Ni (2.5 Å from the guest)."}, "D": {"energy, eV": 0.38, "form": "The guest is on a site of Ni, 0.09 Å from its centre. Empty site: Ni (2.6 Å from the guest)."}, "E": {"energy, eV": 0.46, "form": "The guest is on a site of Ni, 0.09 Å from its centre. Empty site: Ni (3.6 Å from the guest)."}}, "hops": [{"from": "B", "to": "C", "in which": "an atom of Ni moves 2.53 Å", "top, eV": 1.09}, {"from": "C", "to": "D", "in which": "the guest moves 2.49 Å", "top, eV": 1.16}, {"from": "D", "to": "E", "in which": "an atom of Ni moves 2.44 Å", "top, eV": 1.23}, {"from": "E", "to": "D", "in which": "an atom of Ni moves 2.44 Å", "top, eV": 1.23}, {"from": "D", "to": "C", "in which": "the guest moves 2.49 Å", "top, eV": 1.16}, {"from": "C", "to": "B", "in which": "an atom of Ni moves 2.53 Å", "top, eV": 1.09}]}, "run_times": ["r²SCAN relaxation of the perfect supercell, in our DFT code (96 atoms): 31 s on 16 vCPUs (AMD EPYC).", "r²SCAN single points at the full cutoff, on the fine mesh with a search for lower electronic states, and on the coarse mesh, in our DFT code, 13 runs (95 to 96 atoms): 29 to 56 s each on one H100.", "single points in PBEsol, RPBE, optB86b-vdW, in our DFT code, 4 runs (95 to 96 atoms): 9 to 53 s each on one H100.", "relaxations of a reference crystal or molecule in each functional, in our DFT code, 8 runs (1 to 12 atoms): 6 to 79 s each on 8 vCPUs (AMD EPYC).", "a search for forms and paths with the learned potential PET-OMat-S 1.0, which only proposes structures (95 atoms): 453 s on 8 vCPUs (Intel Xeon).", "a stretch of the search for the lowest path, which is many r²SCAN relaxations and elastic bands, in our DFT code (95 atoms): 190 s on one H100.", "a search for single sites' forms with the learned potential PET-OMat-S 1.0, which only proposes structures, 2 runs (95 to 96 atoms): 58 to 501 s each on 4 vCPUs (AMD EPYC, Intel Xeon).", "r²SCAN relaxations of one site, in our DFT code, 2 runs (95 to 96 atoms): 100 to 171 s each on 8 vCPUs (AMD EPYC, AMD EPYC 9755)."]}